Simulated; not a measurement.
{"defect": "a dangling bond on In, backed by two P and one O", "passivant": "OH", "place": "0.3 Å into the InP from interface 2, the lower cation-terminated (001) face of InP under Al₂O₃", "stack": "Al₂O₃ on In-terminated InP(001)", "series": ["one dangling bond's passivants (at H122, a dangling bond on In, backed by two P and one O) in a stack of Al₂O₃ on In-terminated InP(001), by the passivant", "OH on the dangling bonds in a stack of Al₂O₃ on In-terminated InP(001)"], "model": "The clean cell has 262 atoms and is 11.8 × 11.8 Å in the plane. It repeats 19 Å of InP and 13 Å of amorphous Al₂O₃, with no vacuum. The cell is a periodic stack of 19 Å of InP(001), at its own r²SCAN lattice in the plane, and 13 Å of amorphous Al₂O₃, of about 3.2 g/cm³. The channel's two faces have 34 In–O and 2 In–H bonds. The film has just enough oxygen to close every shell. The learned potentials NEP89 and PET-MAD melted the film and cooled it over about 140 ps, with restraints that kept the faces' chosen bonds, the layers and a small dipole, and kept it from crystallising. It was chosen from several such quenches for a clean gap and a weak field in the channel, in r²SCAN, as Al₂O₃ on cation-terminated In₀.₅Ga₀.₅As(001), whose elements were then changed. r²SCAN made and undid 12 defects in it, to let it settle, and relaxed its atoms and its period. A real interface has many local structures, and this is only one model. The disorder of so small a cell leaves a built-in field of about 0.5 V/nm in the film, in HSE06, which shifts its levels with depth.", "method": "Plane-wave PAW DFT in our DFT code, with waves that fade out about a cutoff of 510 eV and end at 561, the one k-point (¼, ¼, ¼) and 0.01 eV of Gaussian smearing. The meta-GGA r²SCAN and the screened hybrid HSE06 each relaxed all the atoms, at a fixed lattice. The learned potential PET-MAD, which knows no charge, relaxed 9 starts of the bare defect and 54 with the passivant, and proposed their forms. Rough neutral single points, and then the relaxed states' orbitals, suggested which charges could be stable with the Fermi level between about -1.3 and 2.9 eV on HSE06's scale below. No charge past ±4 was tried, nor past ±2 in a cell that differs from the clean one only by an O atom or an added H. r²SCAN relaxed the likeliest forms, and any that were built by rule, with the charge +1 or 0 when bare and 0 with the passivant. In each charge that the passivated one held, it also relaxed any new form among the lowest two that another learned potential found from those forms and 32 or more distortions. For the passivated defect that search had two rounds, whose starts and forms are counted together, repeats included. The second had more and other distortions, and handed up to twice as many forms to r²SCAN. HSE06 relaxed the lowest of them, and further starts. Each charge's lowest state was then solved again with a free spin and a search for lower electronic states. A charge counts only if it stays at the defect, and its periodic images are removed by this study's own solution of Komsa and Pasquarello's model for layered dielectrics. The single points are only of the charges that HSE06 holds. So small a cell can't show a shallow level. A layer's band edges are calculated apart, in the same functional on a k-mesh, and lined up by the potential at its inner atoms. They are the bulk material's, and lack a thin layer's confinement, though a monolayer's are those of the lone sheet. A crystal's have r²SCAN's shift from spin–orbit coupling, which nothing else has, and a glass's lie in the tails of its bands. No energy has vibrations or temperature.", "known_errors": "Against 10 measured activation energies of H₂'s reaction with dangling bonds and of the H's loss, with zero-point terms, HSE06 was 0.35 eV off on average (16% of their size). That missed our marks, but beat predicting no change between like cases. The others' mean misses were: HISS 0.36 eV (17%), r²SCAN 0.39 eV (18%). At the Si and Ge of a channel, its barriers counted from H₂ in the gas were on average 0.33 eV too low (21%), and its energies to free an H atom 0.48 eV too high (18%). Some of the measured barriers count from H₂ dissolved in the oxide, which could move that first error by 0.1 eV (6%) either way. Those are all in Si, SiGe, SiC or SiO₂, and no other material's, passivant's or step's energy was checked. r²SCAN's anharmonic X–H stretches were on average 2.6% from 12 measured ones, some of them on free surfaces. That failed our check, as it did no better between like cases than predicting no change. Against 10 measured levels of dangling bonds at Si and SiC under SiO₂, HSE06 was 0.58 eV off on average (28% of the gap). That failed our check, as it did no better between like cases than predicting no change. On Si its +1/0 levels were on average 0.31 eV too low (28%), and its 0/−1 levels 0.13 eV too high (12%). On SiC those of a C adatom over a second-layer C, which may not be the measured centre, were 2.01 eV too high (62%). Against 46 measured levels of main-group defects in bulk crystals, placed in the middle of such stacks' channels, HSE06 gave a value for 43, and was 0.13 eV off on average (7% of the gap). That missed our marks, but beat predicting no change between like cases. Against 24 measured levels of transition metals placed likewise, HSE06 was 0.18 eV off on average (13% of the gap). That passed our check. Against 9 measured levels in insulators, which are less surely assigned, HSE06 gave a value for 7, and was 0.54 eV off on average (8% of the insulator's calculated gap), mostly too low. That missed our marks, but beat predicting no change between like cases. Against 36 measured valence offsets at insulators, HSE06 was 0.73 eV off on average (36% of their size), mostly too low. That missed our marks, but beat predicting no change between like cases. HSE06's isotropic hyperfine couplings were a median of 22% from 9 measured ones. That missed our marks, but beat predicting no change between like cases. This stack's HSE06 barrier for electrons from the valence edge of InP into amorphous Al₂O₃, as a mean over its interfaces, is 0.16 eV (4%) over the median of 2 laboratories' measurements, which span 0.6 eV. A 4×4 k-mesh moved r²SCAN's formation energies of seven defects by up to 0.03 eV (about 1%) in a stack on Si that is 12 Å wide, and a Si vacancy's by 0.18 eV (about 5%) in one of 11 Å. The search for forms had one round unless the method says two, and it can miss a lower one, above all in a glass. After one round, a harder search put some charge over 0.1 eV lower in r²SCAN in 18 of 70 random defects, by 0.55 eV on average (19% of those formation energies) and up to 1.3. After two, a third round did so in 8 of 50 others, by 0.47 eV on average (23% of those formation energies) and up to 1.0. A state with fewer than two unpaired electrons had our DFT code's light search for lower electronic states, and its standard one lowered none of 180 such states. In 139 defects, VASP's r²SCAN levels on the same structures differed by 0.02 eV on average (0.8% of the first layer's HSE06 gap). In 73 cases drawn at random, a wider search from another seed found a passivated form over 0.1 eV lower in r²SCAN for 21, by up to 3.44 eV (74% of its binding energy). In 69 cases, VASP's r²SCAN binding energy on the same structures differed by 0.03 eV on average (0.5%).", "notes": ["The stack was built round an H atom at this site, so a larger passivant may have less room than one that was there as the insulator grew.", "In each charge the search preferred forms in which the passivant stays as a cap on that atom. One with other bonds can be lower.", "In HSE06 the passivant isn't only a cap, as it also bonds to other atoms: in charge 0, In5. Such a charge's energies aren't those of one bond.", "Where a charge has rebonded, that goes into its binding and reaction energies too.", "Bare: In HSE06's charge +1 every held start rebonded, so that the defect left the site at which it was made, or spread into the glass. A level to a charge that stayed includes that rearrangement, which needn't be undone when the carrier returns.", "Bare: At a level outside the gap of InP, one of the two charges would in time give its carrier to those bands. It stays at the defect here, since this thin cell's gap is wider or its own atoms hold it.", "With the passivant: No other charge was run, as no form had an orbital at the defect that could take one in that range. This cell can't show a shallow level.", "With the passivant: The defect may have further levels in its own layer's wider gap, since a charge whose orbital lies in the bands of InP can't be kept on it here."], "conventions": "Edges, levels and orbitals count from each functional's own valence edge of InP, where that layer comes nearest to the bare defect. A built-in field makes that edge vary with depth, which moves any energy that changes the charge. A binding energy is what it takes to remove the passivant, and a reaction energy is negative where passivation gives energy off. An energy at an edge or at mid-gap has the Fermi level there in InP, and each defect in its lowest held charge. Atoms keep their numbers in the clean stack, added ones follow those, and z runs across the layers. Each near atom is at its periodic image nearest the defect, so a bond may cross the cell's edge. An IAO charge is an atom's charge in our DFT code's intrinsic atomic orbitals.", "band_edges_eV": {"HSE06": {"InP": {"valence": 0.0, "conduction": 1.32}, "amorphous Al₂O₃": {"valence": -1.31, "conduction": 4.13}}, "HISS": {"InP": {"valence": 0.0, "conduction": 1.7}, "amorphous Al₂O₃": {"valence": -1.76, "conduction": 4.75}}, "TASK": {"InP": {"valence": 0.0, "conduction": 1.78}, "amorphous Al₂O₃": {"valence": -0.84, "conduction": 5.28}}, "r²SCAN": {"InP": {"valence": 0.0, "conduction": 1.0}, "amorphous Al₂O₃": {"valence": -0.76, "conduction": 3.61}}, "G₀W₀ from HSE06, in the bulk crystal, on HSE06's scale, with no like correction to the defect's levels": {"known_error": "G₀W₀'s edges aren't shown to be better than the hybrids'. It has no vertex terms or vibrations, its gap of Si is 1.41 eV, or 26% over the 1.12 measured at room temperature, and a start from r²SCAN made seven crystals' gaps 6 to 15% narrower.", "InP": {"valence": -0.57, "conduction": 0.9}}}, "binding_energy_eV": {"against a free OH radical": {"with both in charge 0": {"HSE06": 4.16, "HISS": 4.29}, "at the valence edge": {"HSE06": 2.51, "HISS": 2.38, "r²SCAN": 3.11}, "at mid-gap": {"HSE06": 3.18, "HISS": 3.23, "r²SCAN": 3.61}, "at the conduction edge": {"HSE06": 3.84, "HISS": 4.08, "r²SCAN": 4.11}}}, "reaction_energy_at_mid-gap_eV": {"exchanging atoms with O₂ molecules and H₂ molecules": {"HSE06": -2.79, "HISS": -3.0, "r²SCAN": -3.16}, "from H₂O, giving off 1/2 H₂": {"HSE06": -0.17, "HISS": -0.24, "r²SCAN": -0.68}}, "effect on the gap of InP": {"bare, it has the charge +1 across the gap, as a fixed charge or an ionised donor; with the passivant, it is neutral across the gap": ["HSE06", "HISS", "r²SCAN"]}, "lowest_held_charges_as_the_Fermi_level_rises_through_that_gap": {"bare": {"HSE06": ["+1"], "HISS": ["+1"], "TASK": ["+1", "0", "−1"], "r²SCAN": ["+1"]}, "passivated": {"HSE06": ["0"], "HISS": ["0"], "r²SCAN": ["0"]}}, "charge_transition_levels_eV": {"bare": {"+1/0, which are never the lowest together in HSE06": {"HSE06": 1.64, "HISS": 1.91, "TASK": 1.36}, "+1/−1": {"HSE06": 1.6, "HISS": 1.91, "TASK": 1.46}, "0/−1, which are never the lowest together in HSE06": {"HSE06": 1.57, "HISS": 1.92, "TASK": 1.55}}, "passivated": "No deep level was found."}, "agreement_of_the_functionals": {"spread_of_the_binding_energy_at_mid-gap": "0.43 eV, or 14% of HSE06's binding energy", "all_give_the_reaction_with_the_elements_one_sign": true, "all_give_one_effect_on_the_gap": true}, "bare_at_mid-gap_in_HSE06": [{"charge": "+1", "net_spin_moment_mu_B": 0, "atoms": [{"atom": "In2", "bonds_angstrom": {"O118": 2.091, "O121": 2.255, "P9": 2.524, "P10": 2.599}, "bond_angles_degrees": [75.9, 86.0, 103.3, 113.9, 120.5, 147.3], "iao_charge": 0.81, "iao_charge_in_the_clean_stack": 0.62}, {"atom": "In1", "bonds_angstrom": {"O119": 2.056, "O251": 2.12, "P16": 2.565, "P9": 2.567}, "bond_angles_degrees": [82.1, 99.3, 105.7, 109.1, 111.8, 143.7], "iao_charge": 0.88, "iao_charge_in_the_clean_stack": 0.93}, {"atom": "O121", "bonds_angstrom": {"Al258": 1.804, "Al197": 1.807, "In2": 2.255}, "bond_angles_degrees": [89.7, 120.2, 126.7], "iao_charge": -0.87, "iao_charge_in_the_clean_stack": -0.89}], "new_bonds_angstrom": {"In2–O121": 2.26}, "broken_bonds_angstrom": {"In1–O121": 3.06}, "largest_move_of_a_host_atom_angstrom": {"within 5 Å": 0.46, "beyond": 0.31}, "included_correction_for_periodic_images_eV": 0.05}], "passivated_in_HSE06": [{"charge": "0", "net_spin_moment_mu_B": 0, "atoms": [{"atom": "O263", "bonds_angstrom": {"H264": 0.977, "In2": 2.179, "In5": 2.236}, "bond_angles_degrees": [98.6, 114.0, 147.0], "iao_charge": -0.79}, {"atom": "H264", "bonds_angstrom": {"O263": 0.977}, "iao_charge": 0.37}, {"atom": "In2", "bonds_angstrom": {"O118": 2.111, "O263": 2.179, "P9": 2.522, "P10": 2.602}, "bond_angles_degrees": [88.1, 95.2, 101.2, 115.2, 115.5, 141.9], "iao_charge": 0.87, "iao_charge_in_the_clean_stack": 0.62}], "new_bonds_angstrom": {"In2–O263": 2.18, "In5–O263": 2.24, "O263–H264": 0.98}, "largest_move_of_a_host_atom_angstrom": {"within 5 Å": 0.33, "beyond": 0.12}, "included_correction_for_periodic_images_eV": 0.0, "near_atoms_angstrom": {"O263": [0.49, -0.43, 0.12], "H264": [0.66, -0.43, -0.84], "In2": [-1.16, 0.86, 0.72], "O262": [0.57, -0.73, -2.6], "O121": [-2.46, -0.67, -1.08], "Al258": [-1.26, -0.95, -2.38], "In5": [1.94, -2.02, 0.71], "P10": [0.59, 2.4, 1.89], "O249": [-1.24, 0.96, -2.9], "P9": [-2.44, -0.68, 2.26], "O118": [-2.87, 1.84, -0.04], "O236": [-0.63, -2.72, -2.01], "Al142": [0.49, 0.83, -3.39], "O125": [2.12, -2.57, -1.29], "O153": [1.83, 1.81, -2.61], "Al197": [-3.64, 0.67, -1.07], "Al190": [1.08, -2.49, -2.77], "In1": [-3.45, -2.21, 0.47], "P13": [3.53, -0.53, 2.08], "P12": [0.65, -3.45, 2.4], "Al135": [3.56, 1.47, -2.35]}}], "hydrogen's_vibrations_in_r²SCAN": {"charge": "0", "stretches_with_only_that_bond's_atoms_moving_per_cm": [{"bond": "O263–H264", "length_angstrom": 0.981, "with_H": {"harmonic": 3412, "anharmonic_fundamental": 3135}, "with_D": {"harmonic": 2484, "anharmonic_fundamental": 2338}}]}, "higher_forms_with_the_passivant": {"charge 0": {"HSE06": [{"eV_higher": 0.19, "net_spin_moment_mu_B": 0, "new_bonds_angstrom": {"In2–O121": 2.32, "In2–O263": 2.21, "In5–O263": 2.2, "O263–H264": 0.97}, "broken_bonds_angstrom": {"In1–O121": 2.98}}], "r²SCAN": [{"eV_higher": 0.2, "net_spin_moment_mu_B": 0, "new_bonds_angstrom": {"In2–O121": 2.36, "In2–O263": 2.21, "In5–O263": 2.21, "O263–H264": 0.97}, "broken_bonds_angstrom": {"In1–O121": 2.83}}]}}, "run_times": ["r²SCAN relaxation in our DFT code, 4 runs (261 to 262 atoms): 101 to 532 s each on 16 vCPUs (AMD EPYC, Intel Xeon).", "search of the defect's forms with the learned potential PET-MAD, 3 runs (261 to 263 atoms): 156 to 388 s each on 16 vCPUs (AMD EPYC, Intel Xeon).", "r²SCAN single point with a search for lower states in our DFT code, 2 runs (261 to 262 atoms): 168 to 282 s each on 16 vCPUs (AMD EPYC, Intel Xeon 6975P-C).", "r²SCAN rough single points on the proposed forms in our DFT code, 4 runs (261 to 263 atoms): 28 to 190 s each on 16 vCPUs (AMD EPYC, AMD EPYC 9755).", "HSE06 relaxation in our DFT code, 3 runs (261 to 262 atoms): 233 to 977 s each on 32 vCPUs (AMD EPYC, AMD EPYC 9755, Intel Xeon).", "HSE06 single point with a search for lower states in our DFT code (262 atoms): 54 s on one H200.", "HSE06 relaxation in our DFT code, 3 runs (261 to 263 atoms): 21 to 44 s each on one H100.", "HSE06 single point with a search for lower states in our DFT code, 4 runs (261 to 263 atoms): 46 to 58 s each on one H100.", "HISS single point with a search for lower states in our DFT code, 4 runs (261 to 263 atoms): 60 to 66 s each on one H100.", "HISS single point with a search for lower states in our DFT code (262 atoms): 61 s on one H200.", "TASK single point with a search for lower states in our DFT code, 3 runs (261 atoms): 14 to 18 s each on one H100.", "TASK single point with a search for lower states in our DFT code (262 atoms): 163 s on 16 vCPUs (AMD EPYC).", "r²SCAN relaxation in our DFT code, 6 runs (262 to 263 atoms): 12 to 15 s each on one H100.", "relaxations with a learned potential, and not DFT, 2 runs (263 atoms): 11 to 13 s each on one shared H100.", "r²SCAN single point with a search for lower states in our DFT code (263 atoms): 18 s on one H100.", "r²SCAN displacements of hydrogen in our DFT code (263 atoms): 710 s on 16 vCPUs (AMD EPYC 9755)."]}